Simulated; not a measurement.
{"formula": "Ba3SnTeS4", "space_group": "Cmcm", "property": "Seebeck coefficient against doping and temperature", "of": {"carriers": "holes"}, "method": {"name": "Boltzmann equation at a constant relaxation time, on HSE06's bands with spin–orbit coupling, as our own script fitted them to its levels and r²SCAN's", "program": "The DFT code and BoltzTraP2 26.3.1", "known_error": "In our only tests with gaps over 1 eV in r²SCAN, on three oxides and TiCoSb, whose gaps reach 2.2 eV, it fell short of all 14 measured coefficients, typically by a third. Our checks add no k-points between the lines that a note describes, so a value can occasionally be off by several times what they show, above all where many bands cross near an edge, as in a supercell."}, "notes": ["Each mass is that of one parabolic band with as many holes and the same conductivity or Seebeck coefficient.", "The values without an axis are for grains of all orientations side by side.", "While one sign of carrier conducts, the coefficient depends on how the relaxation time changes with energy, and not on its length. The second set of values has scattering in proportion to the density of states, which in doped crystals missed measurements by more, nearly always falling short, and sometimes had the wrong sign.", "The highest power factor is sought among the dopings of 10¹⁷ to 10²¹ per cm³ that give the coefficient the carriers' own sign, and leave the Fermi level within 0.5 eV of the gap.", "Doping only moves the Fermi level in the static crystal's bands, which is crude at 10²¹ per cm³. Phonon drag and polarons are left out, and whether the crystal can be so doped or so heated isn't calculated.", "The remaining notes are on the crystal's structure and ground state.", "The gap in r²SCAN+rVV10 is typically 20 to 30% too narrow, by our tests.", "With spin–orbit coupling a gap in r²SCAN+rVV10 is usually too narrow, so it needn't be nearer the real one than the gap without."], "structure": {"cell": {"a": 6.968, "b": 16.442, "c": 9.795}, "sites": [["Ba", "4c", 0, 0.0498, 0.25], ["Ba", "8f", 0, 0.3456, 0.0164], ["Sn", "4c", 0, 0.8162, 0.25], ["Te", "4c", 0, 0.504, 0.25], ["S", "8f", 0, 0.1068, 0.5475], ["S", "8g", 0.2264, 0.2313, 0.25]], "relaxed_in": "r²SCAN+rVV10", "starting_structure": "a calculated one from the Open Quantum Materials Database"}, "values": {"net_doping_per_cm3": [1e+18, 1e+19, 1e+20, 1e+21], "seebeck_coefficient_microvolt_per_K": {"300 K": [587, 393, 222, 88], "600 K": [706, 508, 313, 129], "900 K": [744, 545, 348, 151]}, "seebeck_coefficient_with_scattering_by_density_of_states_microvolt_per_K": {"300 K": [467, 273, 106, 59], "600 K": [611, 414, 227, 94], "900 K": [684, 486, 292, 122]}, "seebeck_coefficient_by_axis_microvolt_per_K": {"a": {"300 K": [588, 394, 227, 92], "600 K": [709, 511, 316, 128], "900 K": [744, 545, 347, 149]}, "b": {"300 K": [602, 406, 221, 62], "600 K": [686, 488, 292, 101], "900 K": [719, 520, 322, 123]}, "c": {"300 K": [569, 374, 202, 95], "600 K": [711, 513, 321, 157], "900 K": [766, 568, 371, 182]}}, "conductivity_over_relaxation_time_1e18_per_ohm_m_s": {"300 K": [0.021, 0.21, 1.9, 15], "600 K": [0.016, 0.15, 1.5, 13], "900 K": [0.013, 0.13, 1.3, 11]}, "conductivity_over_relaxation_time_by_axis_1e18_per_ohm_m_s": {"a": {"300 K": [0.043, 0.43, 3.9, 34], "600 K": [0.033, 0.33, 3.3, 29], "900 K": [0.028, 0.28, 2.7, 24]}, "b": {"300 K": [0.0096, 0.095, 0.93, 6.4], "600 K": [0.0068, 0.068, 0.66, 5.0], "900 K": [0.0051, 0.05, 0.49, 3.9]}, "c": {"300 K": [0.0094, 0.092, 0.8, 5.2], "600 K": [0.0064, 0.064, 0.62, 5.4], "900 K": [0.0057, 0.057, 0.56, 5.3]}}, "fermi_level_below_the_valence_band_top_eV": {"300 K": [-0.1, -0.04, 0.03, 0.13], "600 K": [-0.28, -0.17, -0.04, 0.11], "900 K": [-0.49, -0.31, -0.13, 0.08]}, "conductivity_mass_in_electron_masses": {"300 K": [1.4, 1.4, 1.5, 1.9], "600 K": [1.8, 1.8, 1.9, 2.2], "900 K": [2.2, 2.2, 2.2, 2.5]}, "seebeck_mass_in_electron_masses": {"300 K": [2.1, 2.1, 2.5, 3.1], "600 K": [2.6, 2.6, 2.6, 2.5], "900 K": [2.3, 2.3, 2.3, 2.1]}, "highest_power_factor_over_relaxation_time_1e10_W_per_m_K2_s": {"300 K": 14, "600 K": 24, "900 K": 27}, "doping_at_that_power_factor_per_cm3": {"300 K": 5e+20, "600 K": 6e+20, "900 K": 7e+20}, "seebeck_coefficient_at_that_power_factor_microvolt_per_K": {"300 K": 130, "600 K": 175, "900 K": 187}, "gap_of_these_bands_eV": 2.6}, "ground_state": {"method": "r²SCAN+rVV10", "program": "dft", "energy_above_hull_meV_per_atom": 10, "magnetic_order": "none"}, "notes_on_the_results": {"notes": ["The bands are r²SCAN's, corrected by a fit to HSE06's own levels at 34 k-points. Near the edges the fit misses a point that is left out of it by about 2 meV, on average.", "The bands have a gap of 2.60 eV, against a gap of 2.10 eV in r²SCAN with spin–orbit coupling.", "Within 0.3 eV of their top, the valence bands have maxima at Γ (one valley).", "The sums count the calculated bands' states within 1.2 eV of the band edges, with BoltzTraP2's limit on the Fermi function's argument (fd._FD_XMAX) set to 60. For the second set, our script finds the mean squared velocity at each energy in bins of 0.005 meV, on up to eight randomly shifted k-meshes.", "BoltzTraP2 interpolated the bands from 216 k-points that symmetry leaves distinct, and misses further points near the edges by about 1 meV. The crystal's lattice planes lie up to 9.8 Å apart, so each k-point near a band edge was put on a line of 12 across the zone, at right angles to those planes. As a check, the sums were repeated with lines of half as many, and with a Fourier series that is smoother from one line to the next, each time with other random shifts. That changes the given tables of Seebeck coefficients and conductivities by 2% or less, with a coefficient's size taken as at least 86 μV/K and at most 500."]}, "run_times": {"this_property": ["r²SCAN single point, 2 runs (18 atoms): 21 s (72 k-points) and 22 s (24 k-points) on 4 vCPUs (AMD EPYC).", "r²SCAN single point with band energies (18 atoms, 24 k-points, bands at 49 k-points): 18 s on 16 vCPUs (AMD EPYC).", "r²SCAN single point with band energies (18 atoms, 24 k-points, bands at 8 k-points): 21 s on 4 vCPUs (AMD EPYC).", "r²SCAN+SOC single point with band energies, 5 runs (18 atoms, 24 k-points): from 27 s (bands at 18 k-points) to 55 s (bands at 59 k-points) on 16 vCPUs (Intel Xeon), summing to 3.0 min.", "Gaussian-process model of a hybrid's correction to the bands, 3 runs: 1 to 2 s each on 4 vCPUs (AMD EPYC), summing to 4 s.", "HSE06+SOC single point with band energies, 2 runs (18 atoms, 6 k-points, light settings): 2.0 min (bands at 12 k-points) and 3.4 min (bands at 18 k-points) on 32 vCPUs.", "r²SCAN+SOC single point with band energies, 2 runs (18 atoms, 24 k-points, bands at 68 k-points): 4.8 to 5.8 min each on 16 vCPUs (Intel Xeon).", "BoltzTraP2, band interpolation and Boltzmann transport, 3 runs (18 atoms, 14 bands): from 8 s to 18 s (both of those: 216 irreducible k-points) on 4 vCPUs (Intel Xeon), summing to 44 s.", "BoltzTraP2, band interpolation and search for valleys (18 atoms, 14 bands, 86 irreducible k-points): 4 s on 4 vCPUs (Intel Xeon).", "Together these used 6.7 vCPU-hours."]}}